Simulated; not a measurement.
{"film": "amorphous In–Ga–Zn oxide (In:Ga:Zn = 1:4:1)", "defect": "one Cl in place of an O", "series": "Cl atoms in place of O in amorphous In–Ga–Zn oxide (In:Ga:Zn = 1:4:1), from site to site", "method": "Plane-wave PAW DFT in our DFT code, at the one k-point (¼, ¼, ¼) and at the film's own fixed lattice. r²SCAN found the structures, with the middle of a smooth cutoff at 330 eV in the searches and then at 540 eV. HSE06, DD-PBE0 and HISS are single points at those structures, at 510 eV. DD-PBE0 has 1/ε∞ = 0.294 of exact exchange, by the film's calculated ε∞, and HISS is a double range-separated hybrid. An even number of electrons was relaxed without spin, and then tested for a lower magnetic state in r²SCAN, but not in the hybrids. \"HSE06, relaxed\" is no single point, but has each structure converged again in HSE06. At each charge DFT relaxed starting structures about the site. Where a first round of those gave a form of the wanted sort, with an even number of electrons, a learned potential proposed more. The lowest form of that sort was taken, which needn't be the lowest in the cell. Where hops were searched, it then settled, step by step, into any lower minimum that it reaches with its charge kept, either over less than 0.2 eV or, if that minimum is no hop away, by a way no higher than its lowest hop. The film wasn't annealed about it. At +1 it's the ion Cl⁻ at the chosen O's site, or within 2.5 Å of it. At −1, r²SCAN searched for a form that traps two further electrons on metals, of which one lies within 4.2 Å of that site or of the ion. Where there is none, or the level (+1/−1) lies over the conduction edge, it's a shallow donor as far as this search shows, and any such trap is at most metastable. Its starts had the ion at or beside its site, so that form and level are for an ion that has had no time to diffuse away. Parting into a neutral vacancy and a distant ion is often lower, and is estimated apart, where both were calculated. That adds the vacancy's formation energy to that of the added ion that is its cell's lowest in r²SCAN, with no interaction or barrier. Charge 0 wasn't searched, since all three traps of one electron that we tested gave it to the band in a larger cell. A formation energy has the Fermi level at the same method's conduction edge, counts Cl from ½Cl₂ and O from ½O₂ at rest, and has Kumagai and Oba's correction for a charge's images. A level (q/q′) is the Fermi level at which those charges' lowest forms tie. Unless they say otherwise, levels are counted from the same method's conduction edge in the perfect cell, with its atoms at rest, so a positive one is in the band. The valence edge is that cell's highest filled level, and a level under it means that the holes would rather be in the band. Two charges' forms may lie at different places, and what is calculated from both then includes the energy of that move. The edges are from a 2×2×2 mesh through Γ. Electrons that spread over more than a quarter of the atoms are the band's, and give no value. Atoms' charges and spins, lengths and harmonic wavenumbers are r²SCAN's, the last with all but the defect's own atoms held. A free energy adds the ideal gases, those atoms' modes and an O₂'s spin states, less the chosen O's three modes for each O of the film that those atoms include or replace, and no other change in the film's vibrations or edges. To see whether the glass itself had relaxed, each of r²SCAN's forms was undone and relaxed, which can miss a gain. A form one hop away wasn't, and may include one. It's the end of a hop that was recorded, and others may end lower. In, Ga and Zn count as bonded to O, F or N within 2.65, 2.35 and 2.5 Å, and to Cl within 0.35 more. Two anions are bonded within 2.1 Å, or 2.3 with Cl. A metal's count of O leaves out an added O₂. Its bond to O is broken or made if it passes that length by 0.15 Å on both sides. Coordinates are in Å from the middle of the defect's anions, or from the O that has most of a lone hole, as are a form's distances to the chosen site and to other forms. The film's change leaves out any atom that is added or taken out, with its bonds.", "film's_making": "The film is modelled by 8 cubic, periodic and stoichiometric cells of 174 atoms, with no surface and no hydrogen of their own. A learned potential cooled each from a melt, at 10 K/ps from 1,900 to 700 K, at no pressure. r²SCAN relaxed the cells to zero pressure, though a cube keeps a shear stress of about 1 GPa, and aged them: it put a vacancy (neutral, and +2) or a proton at each O, or a hydride beside each metal atom, relaxed, undid that and relaxed again, and kept any form that was over 0.04 eV lower with no O–O or metal–metal bond. A wider search can still find lower ones. A sputtered or ALD film isn't made so, and its structure may differ.", "known_errors": "At 30 sites of ten such defects in three compositions, r²SCAN's search was repeated with up to twice the starts and other random shakes. Of their 55 forms, 51 kept their energy within 0.05 eV. The other four differed by 0.3 to 0.5 eV (20 to 35% of r²SCAN's mean gap), two each way, so a search can miss a lower form. The two that fell were among the five traps beside F or Cl, so the level (+1/−1) may well be too high, there by 0.15 eV. In cells four times as large, relaxed again in r²SCAN at the lower cutoff and with no new search, 55 formation energies moved by 0.13 eV, and 39 levels by 0.12 (root mean squares; both about 9% of that gap). Those of charged added O, of two holes and of two trapped electrons moved by up to 0.5. At the same structures, 16 r²SCAN levels differed in VASP by 0.04 eV, and 47 formation energies by 0.08 (root mean squares; 3 and 6% of that gap). At 15 sites this defect's formation energy at +1 was higher there, by 0.13 eV (9%) on average, for a reason that we haven't traced. From each method's conduction edge, 27 two-electron levels of added O, and of N, F or Cl in an O's place, lay on average 0.60 eV higher in r²SCAN than in the RPA with G₀W₀'s edge, and 0.42 higher in HSE06 (20 and 14% of G₀W₀'s gap). DD-PBE0's and HISS's differed from the RPA's by 2 and 4% of it (root mean squares).", "lab_check": "No energy or level of this defect in an amorphous film was compared with a measurement, so those and their trends with composition are unchecked. In crystals, the enthalpies of making ZnCl₂, GaCl₃ and InCl₃ from their metals' oxides and Cl₂, with O₂ given off, were compared with measured ones, at 298 K and with r²SCAN's harmonic modes. HSE06's were 0.06 eV off for each Cl (a root mean square; 25% of these small enthalpies), within our bar of 0.2 eV, r²SCAN's 28%, DD-PBE0's 24% and HISS's 9%. HSE06's changes between metals were off by 12% of the measured changes, within our bar of 50%. None has dispersion, which would lower these open crystals, so errors may cancel there. HSE06's gap of amorphous InGaZnO₄ is 21% under measured ones, and DD-PBE0's and HISS's are 8 to 9% over.", "cell": {"atoms": "In12 Ga48 Zn12 O102", "side_Å": 12.95, "film's_density_g/cm³": 5.53}, "site": "cell 3, site 134 (InGaZn), an O that was chosen at random, apart from its cell's others", "that_O_in_the_perfect_film": {"its_metals_(and_how_many_O_each_has)": "Ga at 1.91 Å (5 O), Zn at 1.92 Å (4 O), In at 2.44 Å (6 O)", "Bader_charge_e": -1.29, "electron's_potential_energy_over_the_mean_at_O_eV": 0.58, "atoms_within_3.5_Å_of_it_xyz": "O 0.00 0.00 0.00; Ga 0.90 0.96 -1.39; Zn -1.86 0.33 0.34; In 1.88 -0.98 1.21; O 2.58 0.12 -0.61; Ga -0.18 1.23 2.48; O 1.58 0.89 2.19; O -0.60 1.42 -2.54; O -1.47 -0.12 2.59; O -0.98 2.51 1.43; O -2.64 -0.97 -1.24; Zn -1.24 -2.02 2.02; O -0.67 -1.33 -2.82; O 1.49 2.71 -0.84; Ga -1.49 -2.45 -1.46; O -1.45 -3.02 0.34; Ga -1.98 0.07 -2.77; O 0.66 -2.28 2.49"}, "cell's_gap_eV": {"r²SCAN": 1.98, "HSE06": 3.14, "DD-PBE0": 4.28, "HISS": 4.07, "HSE06, relaxed": 3.17}, "calculated_static_permittivity_in_the_correction": 11.9, "charges": [{"charge": "+1", "starting_structures": "26, of which 1 went to another place or bonding", "it_is": "a chloride ion", "its_anions": [{"atom": "Cl", "its_metals_(and_how_many_O_each_has)": "Zn at 2.43 Å (3 O), Ga at 2.54 Å (4 O), In at 2.76 Å (5 O)", "Bader_charge_e": -0.67}], "from_the_chosen_site_Å": 0.34, "film's_change": {"furthest_move": "Zn by 0.77 Å", "move_over_0.5_Å": "1 Zn", "bonds_broken": "1 Zn–O"}, "atoms_within_3.5_Å_xyz": "Cl 0.00 0.00 0.00; Zn -1.95 1.21 0.81; Ga 1.24 1.45 -1.68; In 2.22 -0.80 1.43; O 2.69 0.49 -0.72; Zn -1.12 -1.70 2.02; Ga -1.39 -2.21 -1.43; O -1.35 0.23 2.67; O -2.61 -0.77 -1.31; O -0.54 -1.06 -2.79; Ga 0.02 1.49 2.65; O 1.76 1.13 2.24; O -0.40 1.70 -2.54; O -1.35 -2.79 0.38; O -0.80 2.71 1.44; Ga -1.85 0.33 -2.71; O 0.80 -1.98 2.54", "its_own_atoms'_wavenumbers_cm⁻¹": [232, 214, 165], "formation_energy_eV": {"r²SCAN": 1.09, "HSE06": 1.37, "DD-PBE0": 1.8, "HISS": 1.77, "HSE06, relaxed": 1.38}, "of_which_the_images'_correction_in_r²SCAN_eV": 0.13, "to_add_for_a_free_energy_eV": {"against": "1 bar of Cl₂ and 0.2 bar of O₂", "100 °C": -0.03, "250 °C": -0.05}}, {"charge": "−1", "starting_structures": "47, of which 30 shared their charge with a band, or had no bond to hold it", "it_is": "a chloride ion, with two electrons trapped near it", "its_anions": [{"atom": "Cl", "its_metals_(and_how_many_O_each_has)": "Ga at 2.50 Å (4 O), In at 2.72 Å (5 O), Zn at 2.81 Å (4 O)", "Bader_charge_e": -0.68}], "trapped_electrons": {"of_the_highest_filled_level": "Ga with 3 O has 16% (and gains 0.61 e), Zn with 3 O has 16% (and gains 0.49 e), Zn with 4 O has 8% (and gains 0.21 e)", "closest_of_those_metals": "Zn–Zn at 2.47 Å, against 3.86 in the perfect film"}, "from_the_chosen_site_Å": 0.33, "film's_change": {"furthest_move": "O by 2.82 Å", "move_over_0.5_Å": "2 O, 3 Zn, 1 Ga and 1 In", "bonds_broken": "1 Ga–O and 3 Zn–O", "bonds_made": "1 In–O, 1 Ga–O and 2 Zn–O"}, "atoms_within_3.5_Å_xyz": "Cl 0.00 0.00 0.00; Ga 1.27 1.32 -1.70; In 2.23 -0.86 1.30; Zn -1.04 -1.72 1.96; O 2.75 0.36 -0.77; O 1.67 1.02 2.13; Ga -0.11 1.48 2.52; Ga -1.25 -2.34 -1.46; O -2.54 -0.94 -1.37; O -0.40 -1.19 -2.78; O -0.30 1.52 -2.69; O -1.15 -2.90 0.33; O -1.35 0.07 2.85; Ga -1.75 0.19 -2.68; O 0.88 -2.10 2.46", "its_own_atoms'_wavenumbers_cm⁻¹": [230, 200, 117], "trapped_electrons'_Kohn–Sham_level_from_the_conduction_edge_eV": {"r²SCAN": -1.21, "HSE06": -1.95, "DD-PBE0": -2.98, "HISS": -2.58, "HSE06, relaxed": -1.94}, "formation_energy_eV": {"r²SCAN": 3.51, "HSE06": 3.5, "DD-PBE0": 3.05, "HISS": 3.43, "HSE06, relaxed": 3.46}, "of_which_the_images'_correction_in_r²SCAN_eV": 0.09, "to_add_for_a_free_energy_eV": {"against": "1 bar of Cl₂ and 0.2 bar of O₂"}}], "between_the_charges'_forms_in_r²SCAN_Å": {"+1 and −1": 0.2}, "levels_from_the_conduction_edge_eV": {"(+1/−1)": {"r²SCAN": 1.21, "HSE06": 1.07, "DD-PBE0": 0.62, "HISS": 0.83, "HSE06, relaxed": 1.04}}, "stablest_of_these_charges_at_the_conduction_edge,_before_any_hop": {"r²SCAN": "+1", "HSE06": "+1", "DD-PBE0": "+1", "HISS": "+1", "HSE06, relaxed": "+1"}, "those_methods_agree_on_it": true, "formation_energy_of_this_site's_bare_vacancy,_before_any_settling_elsewhere,_by_charge_eV": {"+2": {"r²SCAN": 3.22, "HSE06": 3.48, "DD-PBE0": 4.5, "HISS": 4.57, "HSE06, relaxed": 3.52}, "0": {"r²SCAN": 3.85, "HSE06": 3.73, "DD-PBE0": 3.86, "HISS": 4.31, "HSE06, relaxed": 3.68}}, "energy_of_filling_it_from_½Cl₂,_with_electrons_at_the_conduction_edge_eV": {"from charge 0 to +1": {"r²SCAN": -2.77, "HSE06": -2.36, "DD-PBE0": -2.06, "HISS": -2.54, "HSE06, relaxed": -2.3}, "from charge +2 to +1": {"r²SCAN": -2.13, "HSE06": -2.11, "DD-PBE0": -2.7, "HISS": -2.8, "HSE06, relaxed": -2.14}}, "if_it_parts_into_that_vacancy_and_a_distant_ion": {"added_ions_compared_in_this_cell": 1, "formation_energy_of_the_lowest_at_−1_eV": {"r²SCAN": -1.05, "HSE06": -1.04, "DD-PBE0": -1.62, "HISS": -1.66, "HSE06, relaxed": -1.06}, "its_sum_with_the_neutral_vacancy's_eV": {"r²SCAN": 2.8, "HSE06": 2.68, "DD-PBE0": 2.24, "HISS": 2.65, "HSE06, relaxed": 2.62}, "that_sum_over_the_searched_form_at_−1_eV": {"r²SCAN": -0.71, "HSE06": -0.82, "DD-PBE0": -0.81, "HISS": -0.78, "HSE06, relaxed": -0.83}, "level_(+1/−1)_with_that_sum,_from_the_conduction_edge_eV": {"r²SCAN": 0.86, "HSE06": 0.66, "DD-PBE0": 0.22, "HISS": 0.44, "HSE06, relaxed": 0.62}, "note": "The bare vacancy is shallow in r²SCAN, so the band may take its electrons."}, "notes": ["At charge −1, the film doesn't go back once the defect is undone, but in r²SCAN stays 1.48 eV over where it began.", "In r²SCAN, HSE06, DD-PBE0, HISS and relaxed HSE06 it's a shallow donor here, unless the ion can leave its site behind, and this form at −1 is at most metastable."], "note_on_the_runs": "A run of rough relaxations has up to four, with the time of all and the steps of the longest.", "run_times": ["rough r²SCAN relaxations of a search, in our DFT code, 31 runs (174 atoms): 87 to 2,616 s each on 4 vCPUs (AMD EPYC, Intel Xeon).", "relaxations with a learned potential, and not DFT (174 atoms): 8 s on one shared H100.", "r²SCAN relaxation and single point, in our DFT code, 4 runs (174 atoms): 193 to 350 s each on 8 vCPUs (AMD EPYC, Intel Xeon).", "single points in HSE06, DD-PBE0, HISS, with the search for lower states, in our DFT code, 2 runs (174 atoms): 45 to 47 s each on one H100.", "HSE06 relaxation and single point, in our DFT code, 2 runs (174 atoms): 26 to 27 s each on one H100.", "r²SCAN force constants by finite differences, in our DFT code, 3 runs (174 atoms): 177 to 717 s each on 8 vCPUs (AMD EPYC, Intel Xeon).", "the molecule Cl₂ in each method, with its modes, in our DFT code (2 atoms): 507 s on 8 vCPUs (Intel Xeon).", "the molecule O₂ in each method, in our DFT code (2 atoms): 68 s on one H200.", "single points in HSE06, DD-PBE0, HISS, with the search for lower states, in our DFT code (174 atoms): 748 s on 16 vCPUs (AMD EPYC).", "HSE06 relaxation and single point, in our DFT code (174 atoms): 477 s on 16 vCPUs (AMD EPYC).", "single points in r²SCAN, HSE06, DD-PBE0, HISS, with the search for lower states, in our DFT code (174 atoms): 3,505 s on 32 vCPUs (Intel Xeon).", "single points in HSE06, with the search for lower states, in our DFT code (174 atoms): 40 s on one H100."]}